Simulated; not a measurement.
{"series": "Reduction of Sn(IV) with 3 × L, at a net charge of 0, to Sn(II), with no proton", "what_changes": "the ligand L", "about": "These values are gathered from the members' own records, and the series may have further members that aren't given here. A pair of members is compared in the methods that have both. The methods disagree on it if two put it in opposite orders, each by more than any stated margin, and it's otherwise too close to tell if one is within that margin. Signs are counted likewise. A percentage is null where the mean size is within the margin. Agreement between methods doesn't show that they're right.", "quantities": [{"quantity": "standard potential against the hydrogen electrode, in V, with 12 outer waters", "methods_and_checks": ["Single points in def2-TZVPD and SMD water, with any CCSD(T) in a local approximation (DLPNO) and near its basis limit, on B3LYP-D4's structures and vibrations of the lowest forms that a learned potential proposed, at 25 °C. Any CCSD(T) has ωB97M-V's outer waters. All methods share their arrangements, which scatter by about 6 kJ/mol a solute, so small differences between members may be chance. Against 76 potentials that were measured, or follow from measured constants, ωB97M-V's values with 12 outer waters were 0.20 V off on average (34% of their mean size), with a mean error of +0.12. The other methods' average misses were: PBE0-D3(BJ) 0.19, r²SCAN-D4 0.31, CCSD(T) 0.08 (on 12). Between like-charged cases that differ only in the ion or the ligand, the 104 changes were off by 35% of their measured mean size, and 96% of the 83 of 0.2 V or more had the right sign. Within one oxidation state, the 46 changes were off by 14% of their measured mean size, and 100% of the 35 of 0.2 V or more had the right sign. The check of ωB97M-V, whose marks were 0.3 V, 50% and 85%, was passed."], "members": [{"member": "chloride", "note": "[SnCl₃(OH)(H₂O)₂] + 2 e⁻ ⇌ [SnCl₃(OH)]²⁻ + 2 H₂O. Its record lists a doubt.", "ωB97M-V": -0.1, "PBE0-D3(BJ)": 0.04, "r²SCAN-D4": -0.1, "CCSD(T)": -0.16}, {"member": "fluoride", "note": "[SnF₃(OH)(H₂O)₂] + 2 e⁻ ⇌ [SnF₃(OH)]²⁻ + 2 H₂O.", "ωB97M-V": -0.27, "PBE0-D3(BJ)": -0.13, "r²SCAN-D4": -0.24, "CCSD(T)": -0.39}], "agreement": {"margin": 0.05, "all methods": {"on_each_member's_sign": {"agree": 1, "disagree": 0, "too_close_to_tell": 1}, "on_each_pair's_order": {"agree": 1, "disagree": 0}}, "PBE0-D3(BJ) against ωB97M-V": {"on_each_member's_sign": {"agree": 1, "disagree": 0, "too_close_to_tell": 1}, "on_each_pair's_order": {"agree": 1, "disagree": 0}, "mean_difference": 0.14, "mean_absolute_difference_as_percent_of_the_mean_size": 75.7, "mean_absolute_difference_in_changes_between_members_as_percent_of_their_mean_size": 0.0}, "r²SCAN-D4 against ωB97M-V": {"on_each_member's_sign": {"agree": 2, "disagree": 0}, "on_each_pair's_order": {"agree": 1, "disagree": 0}, "mean_difference": 0.015, "mean_absolute_difference_as_percent_of_the_mean_size": 8.1, "mean_absolute_difference_in_changes_between_members_as_percent_of_their_mean_size": 17.6}, "CCSD(T) against ωB97M-V": {"on_each_member's_sign": {"agree": 2, "disagree": 0}, "on_each_pair's_order": {"agree": 1, "disagree": 0}, "mean_difference": -0.09, "mean_absolute_difference_as_percent_of_the_mean_size": 48.6, "mean_absolute_difference_in_changes_between_members_as_percent_of_their_mean_size": 35.3}}}, {"quantity": "standard potential against the hydrogen electrode, in V, with no outer waters", "methods_and_checks": ["Single points in def2-TZVPD and SMD water, with any CCSD(T) in a local approximation (DLPNO) and near its basis limit, on B3LYP-D4's structures and vibrations of the lowest forms that a learned potential proposed, at 25 °C. Each species' form was chosen by ωB97M-V, allowing for outer waters, and so needn't be its lowest without them, or in another method. Against 76 potentials that were measured, or follow from measured constants, ωB97M-V's values with no outer waters were 0.47 V off on average (83% of their mean size), with a mean error of +0.43. The other methods' average misses were: PBE0-D3(BJ) 0.36, r²SCAN-D4 0.27, LC-ωPBE-D3(BJ) 0.44, CCSD(T) 0.29 (on 12). Between like-charged cases that differ only in the ion or the ligand, the 104 changes were off by 29% of their measured mean size, and 99% of the 83 of 0.2 V or more had the right sign. Within one oxidation state, the 46 changes were off by 18% of their measured mean size, and 100% of the 35 of 0.2 V or more had the right sign. The check of ωB97M-V, whose marks were 0.3 V, 50% and 85%, was missed."], "members": [{"member": "chloride", "note": "[SnCl₃(OH)(H₂O)₂] + 2 e⁻ ⇌ [SnCl₃(OH)]²⁻ + 2 H₂O. Its record lists a doubt.", "ωB97M-V": 0.1, "PBE0-D3(BJ)": 0.0, "r²SCAN-D4": -0.08, "LC-ωPBE-D3(BJ)": -0.18, "CCSD(T)": -0.06}, {"member": "fluoride", "note": "[SnF₃(OH)(H₂O)₂] + 2 e⁻ ⇌ [SnF₃(OH)]²⁻ + 2 H₂O.", "ωB97M-V": -0.2, "PBE0-D3(BJ)": -0.3, "r²SCAN-D4": -0.4, "LC-ωPBE-D3(BJ)": -0.44, "CCSD(T)": -0.42}], "agreement": {"margin": 0.05, "all methods": {"on_each_member's_sign": {"agree": 1, "disagree": 1}, "on_each_pair's_order": {"agree": 1, "disagree": 0}}, "PBE0-D3(BJ) against ωB97M-V": {"on_each_member's_sign": {"agree": 1, "disagree": 0, "too_close_to_tell": 1}, "on_each_pair's_order": {"agree": 1, "disagree": 0}, "mean_difference": -0.1, "mean_absolute_difference_as_percent_of_the_mean_size": 66.7, "mean_absolute_difference_in_changes_between_members_as_percent_of_their_mean_size": 0.0}, "r²SCAN-D4 against ωB97M-V": {"on_each_member's_sign": {"agree": 1, "disagree": 1}, "on_each_pair's_order": {"agree": 1, "disagree": 0}, "mean_difference": -0.19, "mean_absolute_difference_as_percent_of_the_mean_size": 126.7, "mean_absolute_difference_in_changes_between_members_as_percent_of_their_mean_size": 6.7}, "LC-ωPBE-D3(BJ) against ωB97M-V": {"on_each_member's_sign": {"agree": 1, "disagree": 1}, "on_each_pair's_order": {"agree": 1, "disagree": 0}, "mean_difference": -0.26, "mean_absolute_difference_as_percent_of_the_mean_size": 173.3, "mean_absolute_difference_in_changes_between_members_as_percent_of_their_mean_size": 13.3}, "CCSD(T) against ωB97M-V": {"on_each_member's_sign": {"agree": 1, "disagree": 1}, "on_each_pair's_order": {"agree": 1, "disagree": 0}, "mean_difference": -0.19, "mean_absolute_difference_as_percent_of_the_mean_size": 126.7, "mean_absolute_difference_in_changes_between_members_as_percent_of_their_mean_size": 20.0}}}]}